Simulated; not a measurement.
{"formula": "GdAlO3", "space_group": "Pnma", "property": "the elastic constants, and the bulk, shear and Young's moduli", "method": {"name": "small strains, starting from the crystal as relaxed in PBE", "program": "our DFT code", "run_in": "PBE", "as_run": ["Our DFT code strained the relaxed crystal, in PBE."], "in_general": "The cell is strained slightly along each independent direction, its atoms are relaxed, and the elastic constants are read from the stresses, in the ground state's own method and magnetic order. The moduli are Hill's means for a dense polycrystal at 0 K. They say how a perfect crystal gives at first, and nothing of when it yields or breaks. Our DFT code, VASP or ABINIT gives the forces and stresses, and our own scripts fit the constants to them. Outside our DFT code they also relax the atoms, and they correct VASP's stress for its cutoff."}, "notes": ["Our DFT code strained the relaxed crystal, in PBE."], "values": {"bulk_modulus_in_GPa": 183, "shear_modulus_in_GPa": 108, "Young's_modulus_in_GPa": 270}, "structure": {"cell": {"a": 5.373, "b": 7.509, "c": 5.281}, "sites": [["Gd", "4c", 0.0443, 0.25, 0.4897], ["Al", "4a", 0, 0, 0], ["O", "4c", 0.4821, 0.25, 0.5781], ["O", "8d", 0.2117, 0.5415, 0.7123]], "relaxed_in": "PBE", "starting_structure": "a measured one from the Crystallography Open Database"}, "notes_on_the_results": {"notes": ["Elastic constants in GPa (atoms relaxed under strains of about 1%, x along a and y in the plane of a and b): C₁₁ = 273, C₁₂ = 119, C₁₃ = 111, C₂₂ = 305, C₂₃ = 135, C₃₃ = 352, C₄₄ = 129, C₅₅ = 89.2, C₆₆ = 144.", "A polycrystal, by Hill's mean: bulk modulus 183 GPa, shear modulus 108 GPa, Young's modulus 270 GPa, Poisson's ratio 0.25."]}, "run_times": {"this_calculation": ["Our DFT code, PBE relaxation in a fixed cell for the elastic constants, 7 runs (20 atoms, 96 k-points, spin-polarised): from 15 s (2 steps) to 96 s (4 steps) on 16 vCPUs, summing to 5.6 min."]}}